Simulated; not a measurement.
{"material": "amorphous SiO₂/largely crystalline HfO₂ with an oxide layer of 50% Gd and 50% Ta", "family": "dipole layers between amorphous silica and largely crystalline hafnia", "design": {"dopant": "Gd", "codopant": "Ta", "share": 50}, "added_cations_1e14_per_cm2": {"Gd": 3.63, "Ta": 3.63}, "method": "Learned potentials made this structure. NEP89 quenched the two films, and PET-MAD relaxed them, and then, with every mass set to 25 u, melted the middle of the stack at 5000 K, held it at 3200 K for 4.5 ps, cooled it to 1400 K in 9 ps and then to 100 K, and relaxed it. r²SCAN in VASP at 420 eV (PAW, Γ point, dipole correction) then relaxed it for up to 12 steps, towards 0.12 eV/Å. Atoms tagged 0 stayed where the potentials put them, and those tagged 2 moved as one body. A threshold shift is the vacuum step of a blank, which is the same stack with a layer of HfO₂, less this stack's. The learned potential is poor for open 4f shells, so it melted Y in place of Gd, and only the DFT relaxation tells the two apart. There Gd is trivalent, with its 4f electrons held in the core, so their levels are left out of the gap. Our DFT code has no PAW file of Eu, Gd or Yb with 4f in the core, so VASP calculated these cells. The undoped ones are our DFT code's.", "check_against_measurements": "This method missed its check: for six elements, differences between mean shifts were 0.32 V off, where 0.25 was allowed and predicting no change gives 0.44. That supports a large change's direction, and not its size. The other quantities are unchecked. Measured with Gd alone, in other stacks: about −0.35 V from a cap of unknown dose, though +0.11 V without the gate's silicon overlayer (Caraveo-Frescas et al., Applied Physics Letters, 2012).", "limits": "There is no silicon channel, gate metal or fixed charge, and the layer was put at the interface by hand. The potentials have no explicit long-range electrostatics. PET-MAD's energies favour large dipoles more than r²SCAN's do, so it probably exaggerates differences between layers. The slab's free faces can set its gap. The melt's height is fixed by an assumed volume for each oxide, which the added thickness mostly repeats.", "note": "This is one small glass. Its step scatters from glass to glass by 0.6 to 1.2 V, depending on the layer, so only the mean of many is a prediction. A state's shares are of its weight inside VASP's PAW spheres, and another division would give other shares.", "zero_of_the_shifts": "The blank only adds HfO₂ to HfO₂, which should shift nothing, yet its vacuum step lies 0.26 ± 0.05 V from that of the stack with no layer, for an unknown cause. So the zero of these shifts is unsure by about that much, and those from the blank were mostly more negative than the measured ones. This layer's mean shift is negative from the blank and positive from the stack with no layer, so the calculation doesn't show which way it moves a threshold.", "threshold_shift_of_all_cells_V": {"mean": -0.164, "standard_error": 0.07, "cells": 128, "mean_from_the_stack_with_no_layer": 0.1}, "r2SCAN": {"vacuum_step_hafnia_less_silica_eV": -1.715, "slab_gap_eV": 3.764, "highest_filled_state_shares": {"Si": 0.0, "O": 0.93, "Hf": 0.06, "Gd": 0.0, "Ta": 0.01}, "lowest_empty_state_shares": {"Si": 0.0, "O": 0.15, "Hf": 0.12, "Gd": 0.05, "Ta": 0.67}, "threshold_shift_V": 0.171, "largest_force_left_eV_per_angstrom": 0.093, "dopants": {"Gd": {"effective_coordination_number": 5.88, "oxygen_bond_angstrom": 2.309, "share_of_its_oxygens_on_Si": 0.37, "share_of_its_oxygens_on_Hf": 0.47}, "Ta": {"effective_coordination_number": 5.01, "oxygen_bond_angstrom": 1.955, "share_of_its_oxygens_on_Si": 0.15, "share_of_its_oxygens_on_Hf": 0.65}}, "Si_O_Si_bridges": 43, "oxygens_on_one_Si": 10, "O_O_bonds": 0}, "structure_from_the_learned_potentials": {"cell_angstrom": [10.5, 10.5, 30.0], "elements": "Si O Si Si Si O O O O Si O O Si O O O O O Si O O Si O O Si Si O Si O Si O O O O Si O O Si O Si O O O Si Si O Si Si Si O Si O O O Si O O O O O O O O Si O O O O O Si O O Hf O Hf O O O O O O Hf O O O Hf Hf O Hf O O Hf Hf Hf O O Hf O Hf O O Hf Hf Hf O Hf O O O Hf O O Hf Hf Hf O O O O O O Hf O O Hf O O O O O O O O O O Hf O O Hf Hf O O O O O O O Gd O Gd O O O O Gd O Ta O O O Gd O O O Ta Ta O Ta", "tags": "000010011100010000011100110110011101101110000110110000111001101111001000221212122212212122222111211121122122221122122121122111222221111112111111111111111111111111111111", "positions_angstrom": [[8.664, 9.329, 6.477], [10.185, 8.838, 6.416], [7.684, 6.596, 6.33], [7.259, 2.282, 8.756], [8.951, 8.969, 11.278], [2.057, 10.131, 6.398], [5.978, 1.662, 7.962], [2.478, 5.659, 11.574], [0.231, 4.977, 16.744], [2.756, 2.355, 9.357], [9.453, 3.037, 5.483], [3.985, 9.291, 7.873], [4.941, 5.082, 6.503], [10.247, 9.49, 10.457], [10.035, 4.465, 7.732], [1.264, 8.725, 8.462], [8.048, 9.364, 7.997], [1.68, 3.224, 8.529], [7.469, 8.053, 8.796], [4.047, 10.007, 13.135], [3.575, 7.27, 9.658], [3.775, 9.16, 11.802], [6.226, 5.941, 5.987], [8.746, 0.332, 5.867], [5.213, 4.368, 9.445], [3.817, 6.425, 11.047], [8.416, 2.32, 7.641], [8.598, 1.353, 11.443], [4.118, 3.192, 9.597], [5.539, 1.998, 6.416], [4.389, 0.881, 6.146], [8.126, 6.147, 14.135], [0.708, 7.191, 10.532], [7.715, 1.571, 10.107], [3.386, 0.126, 7.187], [2.185, 1.921, 10.8], [0.384, 4.734, 10.162], [2.026, 5.938, 6.351], [8.266, 10.31, 11.801], [3.5, 3.162, 16.267], [6.705, 3.747, 9.293], [6.88, 1.986, 5.494], [7.811, 8.13, 5.729], [4.512, 8.522, 9.174], [0.859, 4.606, 8.646], [10.11, 1.805, 11.107], [0.997, 2.181, 11.873], [1.22, 8.806, 6.84], [0.878, 5.773, 11.27], [5.007, 5.349, 10.757], [9.922, 4.499, 6.103], [8.8, 5.603, 5.708], [1.813, 5.718, 7.952], [5.887, 7.891, 8.656], [9.444, 6.807, 13.49], [1.071, 3.614, 12.57], [8.081, 4.659, 16.72], [4.932, 5.23, 8.107], [3.539, 5.602, 5.885], [2.266, 9.235, 11.107], [1.151, 1.153, 13.145], [0.9, 5.006, 5.587], [4.721, 9.482, 10.484], [1.104, 8.686, 10.088], [7.981, 8.082, 10.32], [9.238, 8.127, 12.62], [4.967, 3.49, 6.192], [1.839, 7.519, 6.098], [3.075, 7.302, 18.754], [8.409, 1.913, 6.07], [7.998, 6.759, 7.944], [3.024, 1.074, 8.431], [6.174, 5.241, 22.991], [7.286, 3.491, 22.7], [4.554, 10.431, 20.333], [10.007, 10.488, 22.503], [0.382, 3.421, 18.771], [7.616, 1.742, 24.514], [8.412, 3.392, 18.812], [4.808, 1.738, 24.466], [10.006, 3.484, 22.499], [3.51, 10.488, 24.09], [2.351, 0.119, 15.434], [2.038, 10.487, 22.698], [7.287, 10.493, 22.701], [4.525, 0.073, 15.061], [0.922, 1.738, 22.98], [3.34, 1.906, 20.194], [0.924, 8.738, 22.982], [2.366, 8.739, 24.512], [2.365, 1.741, 24.506], [8.762, 3.488, 24.088], [0.924, 5.237, 22.981], [9.719, 3.47, 20.463], [3.416, 5.137, 20.162], [8.518, 1.752, 20.763], [6.175, 8.742, 22.989], [5.027, 9.214, 16.363], [9.661, 6.992, 20.334], [5.88, 5.298, 20.845], [4.758, 10.491, 22.507], [4.535, 7.051, 20.364], [9.479, 0.062, 17.133], [8.761, 10.49, 24.09], [7.618, 5.239, 24.517], [1.753, 1.636, 18.886], [10.06, 1.739, 24.459], [4.808, 5.24, 24.465], [2.036, 6.988, 22.699], [6.172, 1.741, 22.99], [5.828, 1.679, 20.865], [8.362, 8.911, 16.909], [3.51, 6.987, 24.091], [3.508, 3.488, 24.09], [9.613, 10.395, 20.447], [10.005, 6.987, 22.499], [4.808, 8.738, 24.462], [5.695, 8.756, 20.866], [2.365, 5.238, 24.511], [3.237, 8.75, 20.743], [2.901, 10.341, 18.821], [8.764, 6.989, 24.09], [7.618, 8.745, 24.516], [0.649, 1.66, 20.662], [4.524, 3.518, 20.41], [8.658, 8.686, 20.558], [4.757, 6.989, 22.506], [10.06, 5.236, 24.456], [4.757, 3.488, 22.507], [2.037, 3.49, 22.694], [10.06, 8.734, 24.458], [9.843, 3.056, 15.109], [0.562, 7.297, 18.786], [5.853, 0.056, 18.793], [2.124, 2.988, 15.274], [6.414, 8.504, 17.533], [0.59, 5.239, 20.734], [7.286, 6.992, 22.706], [7.072, 1.714, 19.247], [7.146, 5.23, 19.177], [6.544, 0.475, 14.68], [0.684, 8.773, 20.869], [2.856, 3.173, 17.813], [5.865, 6.955, 18.842], [8.209, 2.094, 12.824], [4.248, 4.542, 15.891], [6.797, 3.195, 14.798], [0.771, 4.624, 14.436], [8.538, 6.596, 18.642], [1.744, 5.324, 18.743], [9.794, 0.348, 15.096], [0.486, 1.637, 17.053], [8.45, 0.3, 18.808], [8.288, 1.759, 16.727], [9.006, 6.741, 16.476], [6.72, 6.956, 16.381], [7.861, 1.765, 14.68], [10.351, 5.777, 12.545], [4.375, 1.831, 15.978], [8.514, 5.174, 20.678], [6.286, 5.209, 15.217], [0.41, 10.154, 18.707], [5.888, 3.482, 18.915], [10.474, 6.883, 14.758], [9.571, 3.467, 17.076], [1.024, 1.278, 15.017], [4.132, 7.566, 12.167], [1.908, 8.718, 19.335]]}, "structure_after_r2SCAN": {"cell_angstrom": [10.5, 10.5, 30.0], "elements": "Si O Si Si Si O O O O Si O O Si O O O O O Si O O Si O O Si Si O Si O Si O O O O Si O O Si O Si O O O Si Si O Si Si Si O Si O O O Si O O O O O O O O Si O O O O O Si O O Hf O Hf O O O O O O Hf O O O Hf Hf O Hf O O Hf Hf Hf O O Hf O Hf O O Hf Hf Hf O Hf O O O Hf O O Hf Hf Hf O O O O O O Hf O O Hf O O O O O O O O O O Hf O O Hf Hf O O O O O O O Gd O Gd O O O O Gd O Ta O O O Gd O O O Ta Ta O Ta", "tags": "000010011100010000011100110110011101101110000110110000111001101111001000221212122212212122222111211121122122221122122121122111222221111112111111111111111111111111111111", "positions_angstrom": [[8.664, 9.329, 6.477], [10.185, 8.838, 6.416], [7.684, 6.596, 6.33], [7.259, 2.282, 8.756], [8.945, 8.963, 11.273], [2.057, 10.131, 6.398], [5.978, 1.662, 7.962], [2.48, 5.633, 11.55], [0.042, 4.886, 16.683], [2.761, 2.354, 9.349], [9.453, 3.037, 5.483], [3.985, 9.291, 7.873], [4.941, 5.082, 6.503], [10.223, 9.475, 10.423], [10.035, 4.465, 7.732], [1.264, 8.725, 8.462], [8.048, 9.364, 7.997], [1.68, 3.224, 8.529], [7.469, 8.053, 8.796], [3.982, 10.014, 13.106], [3.559, 7.273, 9.64], [3.74, 9.16, 11.78], [6.226, 5.941, 5.987], [8.746, 0.332, 5.867], [5.216, 4.368, 9.44], [3.801, 6.426, 11.021], [8.416, 2.32, 7.641], [8.599, 1.34, 11.384], [4.117, 3.195, 9.598], [5.539, 1.998, 6.416], [4.389, 0.881, 6.146], [8.097, 6.137, 14.088], [0.719, 7.184, 10.54], [7.696, 1.506, 10.067], [3.386, 0.126, 7.187], [2.199, 1.894, 10.787], [0.37, 4.735, 10.154], [2.026, 5.938, 6.351], [8.287, 10.312, 11.817], [3.349, 3.047, 16.247], [6.709, 3.739, 9.313], [6.88, 1.986, 5.494], [7.811, 8.13, 5.729], [4.512, 8.522, 9.174], [0.859, 4.606, 8.646], [10.103, 1.8, 11.032], [0.982, 2.15, 11.822], [1.22, 8.806, 6.84], [0.876, 5.76, 11.266], [5.007, 5.364, 10.74], [9.922, 4.499, 6.103], [8.8, 5.603, 5.708], [1.813, 5.718, 7.952], [5.887, 7.891, 8.656], [9.434, 6.795, 13.47], [1.06, 3.587, 12.514], [7.889, 4.591, 16.597], [4.932, 5.23, 8.107], [3.539, 5.602, 5.885], [2.243, 9.244, 11.083], [1.076, 1.106, 13.082], [0.9, 5.006, 5.587], [4.711, 9.479, 10.484], [1.087, 8.679, 10.076], [7.962, 8.082, 10.325], [9.256, 8.116, 12.6], [4.967, 3.49, 6.192], [1.839, 7.519, 6.098], [2.747, 7.184, 18.639], [8.409, 1.913, 6.07], [7.998, 6.759, 7.944], [3.024, 1.074, 8.431], [5.792, 5.124, 22.851], [6.904, 3.374, 22.56], [4.244, 10.315, 20.21], [9.625, 10.372, 22.363], [0.07, 3.255, 18.658], [7.235, 1.625, 24.374], [8.094, 3.306, 18.694], [4.426, 1.622, 24.326], [9.624, 3.367, 22.358], [3.128, 10.371, 23.949], [2.259, -0.024, 15.363], [1.656, 10.371, 22.557], [6.906, 10.376, 22.561], [4.429, 0.008, 15.026], [0.54, 1.621, 22.84], [3.008, 1.796, 20.117], [0.542, 8.621, 22.842], [1.984, 8.622, 24.372], [1.983, 1.624, 24.366], [8.38, 3.371, 23.947], [0.542, 5.12, 22.841], [9.374, 3.37, 20.334], [3.102, 5.032, 20.074], [8.167, 1.657, 20.668], [5.793, 8.626, 22.849], [4.935, 9.132, 16.286], [9.311, 6.901, 20.205], [5.542, 5.176, 20.723], [4.376, 10.374, 22.366], [4.196, 6.925, 20.229], [9.259, -0.014, 17.015], [8.379, 10.374, 23.949], [7.237, 5.122, 24.376], [1.464, 1.527, 18.807], [9.678, 1.622, 24.319], [4.426, 5.123, 24.325], [1.654, 6.871, 22.558], [5.79, 1.625, 22.85], [5.477, 1.579, 20.744], [8.168, 8.837, 16.86], [3.129, 6.87, 23.95], [3.126, 3.371, 23.949], [9.282, 10.315, 20.31], [9.623, 6.87, 22.359], [4.426, 8.621, 24.322], [5.353, 8.635, 20.732], [1.983, 5.121, 24.371], [2.906, 8.627, 20.629], [2.603, 10.242, 18.734], [8.382, 6.872, 23.95], [7.236, 8.628, 24.376], [0.304, 1.538, 20.553], [4.192, 3.402, 20.276], [8.329, 8.616, 20.371], [4.375, 6.872, 22.366], [9.678, 5.12, 24.316], [4.375, 3.372, 22.367], [1.655, 3.373, 22.554], [9.678, 8.617, 24.318], [9.728, 2.987, 15.026], [0.198, 7.201, 18.642], [5.595, -0.049, 18.725], [2.006, 2.83, 15.232], [6.249, 8.354, 17.488], [0.232, 5.126, 20.597], [6.904, 6.875, 22.566], [6.756, 1.627, 19.156], [6.817, 5.122, 19.083], [6.422, 0.407, 14.574], [0.339, 8.643, 20.746], [2.645, 3.061, 17.769], [5.528, 6.816, 18.726], [8.166, 2.133, 12.717], [4.061, 4.438, 15.836], [6.678, 3.128, 14.68], [0.727, 4.566, 14.41], [8.155, 6.533, 18.561], [1.437, 5.215, 18.623], [9.645, 0.251, 14.994], [0.349, 1.466, 16.95], [8.211, 0.325, 18.648], [8.141, 1.704, 16.567], [8.876, 6.686, 16.417], [6.551, 6.862, 16.3], [7.745, 1.696, 14.534], [10.343, 5.762, 12.53], [4.264, 1.735, 15.989], [8.18, 5.069, 20.564], [6.116, 5.156, 15.074], [0.115, 10.039, 18.606], [5.581, 3.374, 18.812], [10.445, 6.868, 14.747], [9.325, 3.382, 16.956], [0.92, 1.132, 14.96], [4.097, 7.565, 12.15], [1.581, 8.611, 19.224]]}, "run_times": ["melt and quench of 2 cells with the learned potential PET-MAD, 64 runs (168 atoms): 2,312 to 5,656 s each on 4 vCPUs (AMD EPYC, Intel Xeon).", "r²SCAN relaxation in VASP, 128 runs (168 atoms): 1,260 to 5,704 s each on 16 vCPUs (AMD EPYC, Intel Xeon).", "HSE06 single point in VASP, 4 runs (168 atoms): 2,047 to 4,325 s each on 16 vCPUs (AMD EPYC)."]}